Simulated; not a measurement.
{"what": "The least recoil energy that knocks Ge off a surface, as in sputtering and in the ion step of plasma atomic layer etching", "surface": "bare Si₀.₅Ge₀.₅(100), with buckled dimers (p(2×2))", "kick": "It's given to the Ge atom, along the outward normal.", "series": "Other records change the material, its ending, the modifier, its coverage, the kicked atoms or the angle.", "method": "Born–Oppenheimer molecular dynamics in plane-wave PAW DFT, with r²SCAN in VASP, a cutoff of 400 eV and no dipole correction. It has a shifted 2×2 mesh, Gaussian smearing of 0.08 eV, whose free energy it follows, and the PAW files Ge, H and Si.", "search": "The kicked atoms are given one common velocity, and the rest start still, at 0 K. Velocity Verlet moves them on VASP's forces, with no thermostat and a time step that keeps each move under about 0.1 Å. As bonds stretch, the electrons are solved again from spin-polarised starts, and a lower state is taken. A trial near the threshold then goes back to about where that state became the lower. The energy that it still gains is added to the outward motion of the kicked atoms and their ligands. A trial ends once the leading atom has turned back, or has come clear, with whatever it carries, by 2.5 Å more than the covalent radii's sum and at least 4 Å, or by 0.8 Å less once it's over the whole slab and pulled by under 0.2 eV/Å. One that does neither in 1.6 ps or 700 steps, or that nears the slab's next image, counts as not leaving. One that is clear counts as leaving if it has energy to spare. That is its kinetic energy along the normal, less the binding that remains and the numerical drift of the total energy, of which a hot molecule, or one with atoms that weren't kicked, is charged only its rise's share. The binding comes from the slab and the fragment calculated apart, each neutral and as it stands. Kicks are tried until one that takes it off and one that doesn't lie within 6%. That assumes that a stronger kick never does less, which can fail where the atom runs into others or can take them with it. Where that seemed likely, a weaker kick was tried too.", "limits": "This is one site and one direction, and counts only the first flight. What leaves is taken to be neutral, and the electrons stay in their lowest state that was found. Their total spin is free to change, which a real flight may be too quick for, and would then cost more. There are no vibrations, which would spread the threshold, and no spin–orbit coupling, which would lower it for a heavy open-shell atom. It isn't the ion energy at which sputtering begins, since an ion passes on only part of its energy, and that has to be turned outwards.", "check_against_measurements": "Three thresholds in r²SCAN were checked against electron-beam damage. A threshold's largest part is the energy to free an atom, which was checked by 24 elements' cohesive energies, without zero-point or spin–orbit terms. In r²SCAN those are a mean of 0.36 eV (6%) off, and the differences between elements 0.51 eV (25%), of which 94% have the right sign. The three thresholds meet the marks that were set beforehand, and those differences miss theirs, of 20%. Neither check has a surface of this sort, so it's unchecked.", "slab": "Ge₂₈H₁₆Si₂₈, over 122 Å². The slab was cut from the bulk crystal, with 7 atomic layers and an H-capped back. The lowest 2 layers and their H are held. The alloy is one random arrangement, with each layer half Ge and every dimer Si–Ge, whereas Ge gathers at a real face. Its lattice is r²SCAN+rVV10's, from our DFT code. Its free atoms were relaxed in r²SCAN in VASP, to a largest force of 0.04 eV/Å.", "threshold_in_r²SCAN": {"eV": 7.32, "between_eV": [7.126, 7.518], "found": "as the middle of those two kicks, to within 2.7%", "the_Ge_leaves_just_above_it_as": "Ge", "ratio_to_the_frozen_removal_energy": 1.34, "note": "After a kick of 7.126 eV, Ge turns back, with any bonds to the slab stretched far or broken. It then still has 0.8 eV of sideways motion, and wasn't followed further, so it might bounce off, and a kick under this threshold remove it in the end."}, "the_kicked_atoms": {"about": "In r²SCAN, before the kick. Bonds are judged by distance, up to 1.25 times the covalent radii's sum, but none is counted between a compound's cations, and only one for an H on a non-metal. Bader's charges scatter by about 0.1 e between like atoms, and divide a bond between the host's own atoms unreliably.", "kicked_mass_Da": 72.6, "depth_of_the_Ge_under_the_highest_atom_Å": 0.0, "bonds_to_the_rest_Å": {"Ge–Ge": [2.52, 2.55], "Ge–Si": [2.46]}, "Bader_charges_e": {"the_kicked_Ge": 0.06, "mean_of_the_atoms_that_hold_it": {"Ge": -0.21, "Si": 0.03}}, "the_slab's_gap_on_these_k_points_eV": 0.58}, "frozen_removal_energy": {"about": "The energy to take the kicked atoms far away with every atom frozen, theirs and the slab's, as single points on the r²SCAN structure. The slab and the free atoms are each neutral, and each the lowest that a few starting spins led to. The other methods start from r²SCAN's electronic states, and only rVV10 has long-range dispersion. Nothing relaxes, so it's more than a desorption energy.", "eV": {"r²SCAN": 5.47, "r²SCAN+rVV10": 5.62, "PBEsol": 5.57, "RPBE": 4.74, "HSE06": 5.56}, "the_methods": "agree that it costs energy", "spread_eV": 0.87, "spread_%_of_r²SCAN's": 15.9, "moments_in_r²SCAN_μB": {"free Ge": 2, "the slab that is left": 1.0}, "note": "A level of the slab's is partly filled, by the smearing or at only some k-points, so its moment isn't an isolated vacancy's."}, "trials_in_r²SCAN": [{"kick_eV": 7.126, "outcome": "the Ge turned back, while still moving fast sideways", "after_fs": 263, "steps_calculated": 79, "highest_rise_Å": 3.77, "gained_by_changes_of_spin_state_eV": 0.03, "drift_of_the_total_energy_%_of_the_kick": 0.1}, {"kick_eV": 7.518, "outcome": "Ge leaves", "after_fs": 211, "steps_calculated": 63, "highest_rise_Å": 4.45, "kinetic_energy_along_the_normal_eV": 0.34, "binding_that_remains_eV": 0.12, "spare_eV": 0.22, "gained_by_changes_of_spin_state_eV": 0.01, "drift_of_the_total_energy_%_of_the_kick": 0.0}, {"kick_eV": 7.964, "outcome": "Ge leaves", "after_fs": 173, "steps_calculated": 55, "highest_rise_Å": 4.49, "kinetic_energy_along_the_normal_eV": 0.99, "binding_that_remains_eV": 0.11, "spare_eV": 0.86, "gained_by_changes_of_spin_state_eV": 0.01, "drift_of_the_total_energy_%_of_the_kick": 0.1}], "the_slowest_flight_that_left": {"about": "In r²SCAN, after the kick of 7.518 eV. The rise, the kinetic energy and the pull are along the normal, for the centre of mass of the kicked atoms with any ligands that hung on them, less any that have broken away. Their moment is that within the PAW spheres, which hold only part of it.", "columns": ["fs", "rise_Å", "kinetic_energy_eV", "the_cell's_potential_energy_eV", "pull_back_eV_per_Å", "moment_μB"], "rows": [[13.26, 0.58, 6.69, 0.82, 2.6, 0.0], [24.39, 1.03, 5.35, 2.04, 3.21, 0.0], [39.78, 1.56, 3.73, 3.39, 2.65, 0.31], [58.18, 2.08, 2.58, 4.27, 1.74, 0.48], [75.94, 2.52, 1.93, 4.78, 1.33, 0.55], [99.55, 3.01, 1.35, 5.35, 1.09, 0.62], [131.34, 3.54, 0.81, 5.85, 0.89, 0.66], [171.09, 4.04, 0.47, 6.13, 0.45, 0.72]], "hardest_pull_eV_per_Å": 3.23, "at_a_rise_of_Å": 1.12, "as_Ge_comes_clear": {"angle_from_the_normal_deg": 52, "kinetic_energy_of_its_sideways_motion_eV": 0.57, "kinetic_energy_of_the_slab_eV": 0.55, "largest_move_of_an_atom_of_the_slab_Å": 0.86}}, "least_energy_of_a_particle_that_could_give_the_kick": {"about": "By the kinematics of one elastic head-on collision, from the r²SCAN threshold. They hold only for one direct hit from behind the atom, as by an electron that has crossed a thin foil, and aren't thresholds for a plasma's ions.", "an_ion_eV": {"He": 37.0, "Ne": 10.8, "Ar": 8.0, "Kr": 7.36, "Xe": 7.98}, "an_electron_keV": 202.0}, "tests_of_the_method": {"The frozen removal energy in r²SCAN on a Γ-centred 3×3 mesh": {"eV": 5.52, "difference_eV": 0.04, "difference_%": 0.8}}, "structure": {"about": "In Å, with atoms counted from 0.", "cell": [[11.067, 0.0, 0.0], [0.0, 11.067, 0.0], [0.0, 0.0, 23.5]], "symbols": ["Si", "Si", "Ge", "Si", "Ge", "Si", "Ge", "Ge", "Ge", "Si", "Ge", "Si", "Si", "Si", "Ge", "Ge", "Si", "Ge", "Ge", "Si", "Ge", "Si", "Si", "Ge", "Si", "Ge", "Si", "Ge", "Si", "Ge", "Ge", "Si", "Ge", "Si", "Si", "Ge", "Si", "Ge", "Ge", "Si", "Ge", "Si", "Si", "Ge", "Ge", "Ge", "Si", "Si", "Si", "Ge", "Si", "Ge", "Si", "Ge", "Si", "Ge", "H", "H", "H", "H", "H", "H", "H", "H", "H", "H", "H", "H", "H", "H", "H", "H"], "positions": [[8.3, 5.533, 2.959], [0.0, 8.3, 2.959], [8.3, 0.0, 2.959], [0.0, 2.767, 2.959], [2.767, 5.533, 2.959], [5.533, 8.3, 2.959], [2.767, 0.0, 2.959], [5.533, 2.767, 2.959], [9.683, 4.15, 4.343], [1.383, 6.917, 4.343], [9.683, 9.683, 4.343], [1.383, 1.383, 4.343], [4.15, 4.15, 4.343], [6.917, 6.917, 4.343], [4.15, 9.683, 4.343], [6.917, 1.383, 4.343], [0.046, 5.525, 5.701], [2.772, 8.252, 5.74], [0.008, 0.031, 5.764], [2.709, 2.831, 5.668], [5.546, 5.516, 5.723], [8.239, 8.325, 5.682], [5.539, 11.062, 5.717], [8.35, 2.715, 5.787], [1.349, 4.144, 7.134], [4.185, 6.901, 7.229], [1.42, 9.68, 7.05], [4.092, 1.407, 6.981], [6.957, 4.139, 7.059], [9.64, 6.915, 6.971], [6.889, 9.685, 7.175], [9.735, 1.38, 7.242], [2.728, 5.491, 8.624], [5.54, 8.308, 8.645], [2.763, 11.052, 8.359], [5.539, 2.772, 8.406], [8.274, 5.542, 8.354], [11.055, 8.318, 8.389], [8.348, 11.049, 8.654], [0.043, 2.764, 8.575], [4.063, 3.987, 10.046], [7.016, 6.879, 9.853], [4.064, 9.745, 9.845], [6.992, 1.523, 10.035], [9.617, 4.204, 9.869], [1.455, 7.081, 10.019], [9.643, 9.507, 9.99], [1.479, 1.324, 9.836], [6.188, 4.841, 10.642], [8.656, 7.818, 11.494], [4.861, 0.705, 10.642], [7.906, 3.323, 11.544], [10.392, 6.308, 10.661], [2.402, 8.883, 11.497], [0.643, 10.357, 10.606], [3.112, 2.185, 11.531], [7.483, 4.721, 2.046], [9.133, 6.326, 2.044], [0.831, 9.102, 2.049], [10.237, 7.505, 2.044], [7.467, 10.225, 2.018], [9.121, 0.841, 2.006], [10.257, 1.954, 2.036], [0.807, 3.582, 2.037], [3.584, 6.371, 2.0], [1.93, 4.685, 2.029], [6.342, 9.119, 2.042], [4.724, 7.488, 2.036], [1.928, 10.234, 2.017], [3.598, 0.842, 2.015], [6.372, 3.599, 2.017], [4.704, 1.916, 2.021]], "held_atoms": [0, 1, 2, 3, 4, 5, 6, 7, 8, 9, 10, 11, 12, 13, 14, 15, 56, 57, 58, 59, 60, 61, 62, 63, 64, 65, 66, 67, 68, 69, 70, 71], "kicked_atoms": [51], "direction_of_the_kick": [0, 0, 1], "moves_of_over_0.2_Å_by_the_end_of_the_trial_at_7.518_eV": {"Ge 30": [0.02, -0.1, 0.27], "Ge 32": [0.2, -0.08, 0.29], "Si 33": [0.01, -0.08, 0.24], "Si 36": [0.01, -0.07, 0.27], "Ge 38": [-0.03, 0.07, 0.19], "Ge 40": [0.3, 0.11, 0.31], "Si 41": [-0.01, -0.1, 0.27], "Si 42": [0.0, -0.09, 0.21], "Ge 43": [0.05, 0.17, 0.21], "Ge 44": [-0.05, -0.27, 0.2], "Si 48": [0.27, 0.04, 0.81], "Si 50": [0.02, -0.02, 0.22], "Ge 51": [-1.28, 1.06, 4.45], "Si 52": [-0.1, -0.17, 0.17]}}, "run_times": ["r²SCAN relaxation in VASP (72 atoms): 270 s on 32 vCPUs (AMD EPYC).", "single point in VASP (r²SCAN), 6 runs (71 to 72 atoms): 48 to 817 s each on 32 vCPUs (AMD EPYC, Intel Xeon).", "single points of a free atom or molecule in VASP, in several spin states (r²SCAN) (1 atoms): 32 s on 16 vCPUs (AMD EPYC).", "a leg of a r²SCAN trajectory in VASP, 6 runs (72 atoms): 3,567 to 5,543 s each on 32 vCPUs (AMD EPYC, Intel Xeon).", "single points in VASP (r²SCAN, r²SCAN+rVV10, PBEsol, RPBE), 2 runs (71 to 72 atoms): 174 to 574 s each on 32 vCPUs (AMD EPYC).", "single points of a free atom or molecule in VASP, in several spin states (r²SCAN, r²SCAN+rVV10, PBEsol, RPBE) (1 atoms): 58 s on 16 vCPUs (Intel Xeon).", "r²SCAN single point in VASP, with Bader's charges by critic2 (72 atoms): 80 s on 32 vCPUs (AMD EPYC).", "single points in VASP (r²SCAN, HSE06), 2 runs (71 to 72 atoms): 819 to 1,204 s each on 32 vCPUs (AMD EPYC).", "single points of a free atom or molecule in VASP, in several spin states (r²SCAN, HSE06) (1 atoms): 72 s on 16 vCPUs (AMD EPYC)."]}